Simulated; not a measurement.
{"subject": "A step of wet etching: the Si–H bond of SiH(SiH₃)(OH)–H, attacked in water by peracetic acid, as an oxidant, with 3 further water molecules", "context": "The cluster is a free molecule that stands for one site of silicon, with no lattice to hold it. The etchant is met in mixtures of HF, H₂O₂ and acetic acid. Clusters and etchants are crossed systematically, so this needn't be a workable etch, and one step's rate isn't a film's etch rate.", "cluster_smiles": "O[SiH:1]([SiH3])[H:2]", "etchant_smiles": "[OH:3][O:4]C(C)=O", "numbered_atoms": "1 is the centre, 2 leaves it, and 3 or an atom like it attacks, and parts from 4. Protons on N, O, S and halogens are free to move, so the names are of the starting forms.", "total_charge": 0, "method": {"search": "A learned potential (OrbMol-v2), with a correction for the solvent that we fitted to DFT, searched at random for the complexes, intermediates and saddles, with protons passing directly or by way of the other molecules. It kept only paths on which the named etchant breaks the named bond, though a water may bind the centre too, and which leave the cluster's other bonds whole. So an attack by another of the molecules, on another bond or on a capping group may be faster. Most of that search ran on a quicker network that we taught to copy the potential, which then refined the lowest. All structures are closed shells, so no path by way of radicals, or of the solid's own electrons and holes, was searched.", "structures_and_vibrations": "B3LYP-D4 in PySCF, in a C-PCM continuum of water with SMD's radii (but at least 2 Å for metals), then converged the lowest candidates, followed each saddle downhill to both its ends by relaxations in short steps, and gave the vibrations, by differences of its forces. Its basis is def2-SVP on H to F, and def2-TZVP on heavier atoms without the main groups' f functions, with diffuse functions on N, chalcogens and halogens. Every structure, vibration and energy here is from DFT or beyond. ", "energies": "Final energies are single points by PySCF, in the def2-TZVPD basis with density fitting, in SMD's continuum of water at 25 °C, with SMD18's radii for Br and I and at least 2 Å for each metal. Elements past Kr have def2's scalar-relativistic core potentials, and there is no other relativity, no spin–orbit coupling and no counterpoise correction. The second continuum is C-PCM, with 1.2 times the van der Waals radii (1.32 Å for H, and at least 2.4 Å for metals) and no surface tensions. The values in a vacuum are on the same structures. There most ions with two or more negative charges don't bind their last electrons, which only the basis holds in. CCSD(T) is a composite estimate of its basis limit in a vacuum, with ωB97M-V's solvation energy added: Hartree–Fock in quadruple zeta, MP2's correlation extrapolated from triple and quadruple zeta (both by PySCF), and Psi4's DLPNO-CCSD(T) less its local MP2 in triple zeta, with its normal cut-offs, but for a tight one on pairs and looser ones on triples. The bases are jun-cc-pV(n+d)Z for H, B to F and Al to Cl, cc-pwCVnZ for the d block, and aug-cc-pwCVnZ less its highest diffuse shell for the heavier p block, with core potentials from Cu on. The d block's outer cores and the heavier p block's d shells are correlated, and other cores are frozen. On 14 small reactions of ours, the local approximation was 0.014 eV (0.6% of their mean size) from canonical CCSD(T) on average, and at most 0.04 eV (3%), and bound every complex a little too weakly.", "charges_and_bond_orders": "Charges, Wiberg's bond orders (both in intrinsic atomic orbitals) and frontier levels are ωB97M-V's in SMD. Atoms are numbered by their lines in that point's own structure, and angles are in degrees.", "free_energies": "A free energy adds to each method's energy the zero-point and thermal terms of a rigid rotor and harmonic oscillator, with Grimme's free-rotor entropy for soft modes, at 1 mol/L. Each state is the lowest arrangement that was found for it, with no symmetry number or entropy of conformers, so values are for one bond. Changes of conformer and of hydrogen bonds, the moves of protons away from an intermediate's centre or within the reactants' and products' complexes, and a metal's uptake of water are all taken to be fast.", "barriers_and_rates": "The barrier is the largest rise in free energy along the path, from the separate reactants, their complex, or any intermediate that is reached before that rise's top. B3LYP-D4, with estimated thermal terms, judges which minima off the path are so reached. But where such a minimum seemed deep enough to raise the barrier, and its way in lay within about 30 kJ/mol of that top, ωB97M-V at 25 °C settles it for all methods. Every method's barrier is along the path that is lowest by ωB97M-V, which needn't be its own lowest. Rates are Eyring's, with no tunnelling or recrossing. The continuum is that of pure water at 25 °C at every temperature, which is a rough stand-in for a hot or concentrated bath, and its own entropy is counted in the energy. Bringing molecules together costs a gas's entropy here, so a barrier from the separate reactants probably grows too fast with temperature, by roughly 15 kJ/mol in 100 K, and these rates give no reliable activation energy."}, "known_errors": "These calculations missed their check against measurements, in every method. On 31 measured rates of molecules in water, ωB97M-V's barriers are 13 kJ/mol (17%) off on average, which is over a hundredfold in rate. It orders 49 of 53 clearly different pairs of molecules' rates rightly, but its differences are about as far off as the measured ones are large. Against 19 etch rates of Si, Ge and their compounds, each taken as one site's barrier, it's 27 kJ/mol (30%) off, and orders only 16 of 21 clear pairs rightly, so it doesn't predict selectivities. Its 22 activation energies are 30 kJ/mol (51%) too low on average. No molecule tested an oxidation, fluoride's attack on Si, or any bond of Si or Ge but Si–O, and nothing tested HfO₂, ZrO₂, a low-k film or any III–V compound but AlN. For Si–Si and Si–H bonds, ωB97M-V's barriers are 4 kJ/mol (5%) off on average against five etch rates of silicon, in baths with no oxidant. In our oxidations by peroxides, ωB97M-V is on average 14 kJ/mol (about 12% of the barrier) above CCSD(T) at 100 highest saddles whose O–O is over 1.7 Å, by up to 49, but on average level with it at 292 shorter ones. So a barrier with a long O–O is probably too high, and its choice between two mechanisms with unlike O–O lengths is unreliable. The products' complex is the lowest oxidised form that was found, which may lie further steps beyond the last saddle. In our own tests, three new searches in place of the one, with an earlier and less thorough way of following them up, moved 102 barriers by 4 kJ/mol (6%) on average, 13 of them by over 10, and by at most 26. Converging and vibrating the structures again in a triple-zeta basis on every atom moved 21 smaller cases' barriers by 1.2 kJ/mol (1.4%) on average, and by at most 4. The forces leave out the grid's response. Adding it, on a finer grid, moved 34 structures' free energies by 0.3 kJ/mol on average (0.4% of a typical barrier), and by at most 3.", "separate_reactants": {"about": "The zero of every level is the cluster alone at 1 mol/L, and the etchant together with its waters at 1 mol/L, each in the continuum.", "cluster": {"centre": "Si2", "centre's_charge": 0.87, "centre's_neighbours": [{"atoms": "Si2–H5", "group": "H, which leaves", "length_ang": 1.489, "bond_order": 0.91, "charge": -0.18}, {"atoms": "Si2–O1", "group": "OH", "length_ang": 1.669, "bond_order": 0.75, "charge": -0.92, "hydrogen_bonds_accepted": 0, "angle_from_the_leaving_atom": 110}, {"atoms": "Si2–Si3", "group": "SiH₃", "length_ang": 2.346, "bond_order": 0.99, "charge": 0.37, "angle_from_the_leaving_atom": 111}, {"atoms": "Si2–H6", "group": "H", "length_ang": 1.489, "bond_order": 0.9, "charge": -0.18, "angle_from_the_leaving_atom": 107}], "highest_filled_eV": -10.13, "lowest_empty_eV": 0.879}, "etchant_with_its_waters": {"molecules": "C₂H₄O₃ + 3 H₂O", "highest_filled_eV": -11.032}}, "mechanism": "oxidation in several steps", "lowest_path_found": [{"point": "the reactants' complex", "molecules": "C₂H₄O₃ + Si₂H₆O + 3 H₂O", "free_energy_at_25_C_kJ_per_mol": {"ωB97M-V": 18.1, "PBE0-D3(BJ)": 14.6, "r²SCAN-D4": 13.5, "LC-ωPBE-D3(BJ)": 18.7, "ωB97M-V in C-PCM": 25.5}, "energy_without_thermal_terms_by_ωB97M-V_kJ_per_mol": -36.9, "centre": "Si2", "centre's_charge": 0.86, "centre's_neighbours": [{"atoms": "Si2–H4", "group": "H, which leaves", "length_ang": 1.485, "bond_order": 0.93, "charge": -0.16}, {"atoms": "Si2–O1", "group": "OH", "length_ang": 1.659, "bond_order": 0.75, "charge": -0.9, "hydrogen_bonds_accepted": 1, "angle_from_the_leaving_atom": 106}, {"atoms": "Si2–Si3", "group": "SiH₃", "length_ang": 2.354, "bond_order": 0.97, "charge": 0.34, "angle_from_the_leaving_atom": 111}, {"atoms": "Si2–H14", "group": "H", "length_ang": 1.49, "bond_order": 0.9, "charge": -0.17, "angle_from_the_leaving_atom": 108}], "imaginary_modes_counted_as_real_per_cm": ["5i"]}, {"point": "saddle 1", "what": "Between the two ends of its descents, Si2–O5 forms, H22 moves from O10 to O11 and H23 moves from O5 to O10.", "unstable_mode_per_cm": "388i", "that_mode_mostly_changes": ["O10–H22", "O11–H22"], "free_energy_at_25_C_kJ_per_mol": {"ωB97M-V": 67.2, "PBE0-D3(BJ)": 61.8, "r²SCAN-D4": 54.4, "LC-ωPBE-D3(BJ)": 66.4, "ωB97M-V in C-PCM": 80.1}, "energy_without_thermal_terms_by_ωB97M-V_kJ_per_mol": 16.6, "note": "By ωB97M-V, with the thermal terms, it lies under a neighbouring minimum, and so is no barrier from that side.", "centre": "Si2", "centre's_charge": 0.89, "centre's_neighbours": [{"atoms": "Si2–H4", "group": "H, which leaves", "length_ang": 1.487, "bond_order": 0.89, "charge": -0.19}, {"atoms": "Si2–O1", "group": "OH", "length_ang": 1.749, "bond_order": 0.58, "charge": -0.97, "hydrogen_bonds_accepted": 0, "angle_from_the_leaving_atom": 93}, {"atoms": "Si2–Si3", "group": "SiH₃", "length_ang": 2.355, "bond_order": 0.94, "charge": 0.3, "angle_from_the_leaving_atom": 118}, {"atoms": "Si2–O5", "group": "O(O)", "length_ang": 2.061, "bond_order": 0.32, "charge": -0.5, "hydrogen_bonds_accepted": 1, "angle_from_the_leaving_atom": 77}, {"atoms": "Si2–H14", "group": "H", "length_ang": 1.49, "bond_order": 0.89, "charge": -0.2, "angle_from_the_leaving_atom": 120}], "other_changing_bonds": [{"atoms": "O5–H23", "length_ang": 1.539, "bond_order": 0.18}, {"atoms": "O10–H22", "length_ang": 1.267, "bond_order": 0.37}, {"atoms": "O10–H23", "length_ang": 1.026, "bond_order": 0.66}, {"atoms": "O11–H22", "length_ang": 1.158, "bond_order": 0.47}]}, {"point": "intermediate 1", "what": "an adduct", "molecules": "Si₂C₂H₉O₄⁻ + H₃O⁺ + 2 H₂O", "free_energy_at_25_C_kJ_per_mol": {"ωB97M-V": 74.4, "PBE0-D3(BJ)": 68.8, "r²SCAN-D4": 58.0, "LC-ωPBE-D3(BJ)": 79.2, "ωB97M-V in C-PCM": 81.2}, "energy_without_thermal_terms_by_ωB97M-V_kJ_per_mol": 9.5, "centre": "Si2", "centre's_charge": 0.91, "centre's_neighbours": [{"atoms": "Si2–H4", "group": "H, which leaves", "length_ang": 1.547, "bond_order": 0.78, "charge": -0.28}, {"atoms": "Si2–O1", "group": "OH", "length_ang": 1.731, "bond_order": 0.62, "charge": -0.84, "hydrogen_bonds_accepted": 1, "angle_from_the_leaving_atom": 91}, {"atoms": "Si2–Si3", "group": "SiH₃", "length_ang": 2.364, "bond_order": 0.91, "charge": 0.3, "angle_from_the_leaving_atom": 90}, {"atoms": "Si2–O5", "group": "O(O)", "length_ang": 1.913, "bond_order": 0.38, "charge": -0.53, "hydrogen_bonds_accepted": 1, "angle_from_the_leaving_atom": 174}, {"atoms": "Si2–H14", "group": "H", "length_ang": 1.491, "bond_order": 0.88, "charge": -0.2, "angle_from_the_leaving_atom": 96}]}, {"point": "saddle 2", "what": "Between the two ends of its descents, H22 moves from O10 to O12 and H27 moves from O12 to O1.", "unstable_mode_per_cm": "431i", "that_mode_mostly_changes": ["O12–H22", "O10–H22"], "free_energy_at_25_C_kJ_per_mol": {"ωB97M-V": 74.5, "PBE0-D3(BJ)": 70.4, "r²SCAN-D4": 62.7, "LC-ωPBE-D3(BJ)": 73.6, "ωB97M-V in C-PCM": 87.8}, "energy_without_thermal_terms_by_ωB97M-V_kJ_per_mol": 17.6, "centre": "Si2", "centre's_charge": 0.88, "centre's_neighbours": [{"atoms": "Si2–H4", "group": "H, which leaves", "length_ang": 1.492, "bond_order": 0.88, "charge": -0.19}, {"atoms": "Si2–O1", "group": "OH", "length_ang": 1.824, "bond_order": 0.49, "charge": -0.9, "hydrogen_bonds_accepted": 1, "angle_from_the_leaving_atom": 95}, {"atoms": "Si2–Si3", "group": "SiH₃", "length_ang": 2.363, "bond_order": 0.94, "charge": 0.28, "angle_from_the_leaving_atom": 118}, {"atoms": "Si2–O5", "group": "O(O)", "length_ang": 1.909, "bond_order": 0.42, "charge": -0.55, "hydrogen_bonds_accepted": 0, "angle_from_the_leaving_atom": 83}, {"atoms": "Si2–H14", "group": "H", "length_ang": 1.486, "bond_order": 0.89, "charge": -0.2, "angle_from_the_leaving_atom": 121}], "other_changing_bonds": [{"atoms": "O1–H27", "length_ang": 1.554, "bond_order": 0.18}, {"atoms": "O10–H22", "length_ang": 1.162, "bond_order": 0.47}, {"atoms": "O12–H22", "length_ang": 1.265, "bond_order": 0.37}, {"atoms": "O12–H27", "length_ang": 1.028, "bond_order": 0.66}]}, {"point": "intermediate 2", "what": "an adduct", "molecules": "Si₂C₂H₁₀O₄ + 3 H₂O", "free_energy_at_25_C_kJ_per_mol": {"ωB97M-V": 29.0, "PBE0-D3(BJ)": 33.0, "r²SCAN-D4": 29.0, "LC-ωPBE-D3(BJ)": 32.7, "ωB97M-V in C-PCM": 29.1}, "energy_without_thermal_terms_by_ωB97M-V_kJ_per_mol": -24.6, "centre": "Si2", "centre's_charge": 0.8, "centre's_neighbours": [{"atoms": "Si2–H4", "group": "H, which leaves", "length_ang": 1.479, "bond_order": 0.92, "charge": -0.16}, {"atoms": "Si2–O1", "group": "OH₂", "length_ang": 2.222, "bond_order": 0.24, "charge": -0.74, "hydrogen_bonds_accepted": 0, "angle_from_the_leaving_atom": 82}, {"atoms": "Si2–Si3", "group": "SiH₃", "length_ang": 2.347, "bond_order": 0.96, "charge": 0.37, "angle_from_the_leaving_atom": 119}, {"atoms": "Si2–O5", "group": "O(O)", "length_ang": 1.78, "bond_order": 0.55, "charge": -0.54, "hydrogen_bonds_accepted": 0, "angle_from_the_leaving_atom": 100}, {"atoms": "Si2–H14", "group": "H", "length_ang": 1.477, "bond_order": 0.92, "charge": -0.17, "angle_from_the_leaving_atom": 114}]}, {"point": "saddle 3", "what": "Between the two ends of its descents, H4–O5 forms, Si2–H4 breaks, O5–O6 breaks, H25 moves from O11 to O9, H26 moves from O12 to O11 and H27 moves from O1 to O12.", "unstable_mode_per_cm": "590i", "that_mode_mostly_changes": ["H4–O5", "O5–O6"], "free_energy_at_25_C_kJ_per_mol": {"ωB97M-V": 98.2, "PBE0-D3(BJ)": 81.3, "r²SCAN-D4": 50.6, "LC-ωPBE-D3(BJ)": 114.3, "ωB97M-V in C-PCM": 106.0}, "energy_without_thermal_terms_by_ωB97M-V_kJ_per_mol": 46.0, "centre": "Si2", "centre's_charge": 0.95, "centre's_neighbours": [{"atoms": "Si2–H4", "group": "H, which leaves", "length_ang": 1.59, "bond_order": 0.59, "charge": -0.17}, {"atoms": "Si2–O1", "group": "OH₂", "length_ang": 1.834, "bond_order": 0.45, "charge": -0.73, "hydrogen_bonds_accepted": 0, "angle_from_the_leaving_atom": 162}, {"atoms": "Si2–Si3", "group": "SiH₃", "length_ang": 2.354, "bond_order": 0.94, "charge": 0.32, "angle_from_the_leaving_atom": 93}, {"atoms": "Si2–O5", "group": "O(O)", "length_ang": 1.716, "bond_order": 0.65, "charge": -0.55, "hydrogen_bonds_accepted": 0, "angle_from_the_leaving_atom": 65}, {"atoms": "Si2–H14", "group": "H", "length_ang": 1.486, "bond_order": 0.88, "charge": -0.19, "angle_from_the_leaving_atom": 97}], "other_changing_bonds": [{"atoms": "O1–H27", "length_ang": 1.03, "bond_order": 0.64}, {"atoms": "H4–O5", "length_ang": 1.784, "bond_order": 0.18}, {"atoms": "O5–O6", "length_ang": 1.662, "bond_order": 0.7}, {"atoms": "O12–H27", "length_ang": 1.521, "bond_order": 0.19}]}, {"point": "the products' complex", "molecules": "Si₂H₆O₂ + C₂H₄O₂ + 3 H₂O", "free_energy_at_25_C_kJ_per_mol": {"ωB97M-V": -426.1, "PBE0-D3(BJ)": -425.9, "r²SCAN-D4": -423.1, "LC-ωPBE-D3(BJ)": -428.6, "ωB97M-V in C-PCM": -423.3}, "energy_without_thermal_terms_by_ωB97M-V_kJ_per_mol": -489.9, "centre": "Si2", "centre's_charge": 1.22, "centre's_neighbours": [{"atoms": "Si2–H4", "group": "H(O), which leaves", "length_ang": 2.32, "bond_order": 0, "charge": 0.39}, {"atoms": "Si2–O1", "group": "OH", "length_ang": 1.646, "bond_order": 0.78, "charge": -0.93, "hydrogen_bonds_accepted": 0}, {"atoms": "Si2–Si3", "group": "SiH₃", "length_ang": 2.355, "bond_order": 0.93, "charge": 0.3}, {"atoms": "Si2–O5", "group": "OH", "length_ang": 1.663, "bond_order": 0.73, "charge": -0.89, "hydrogen_bonds_accepted": 1}, {"atoms": "Si2–H14", "group": "H", "length_ang": 1.48, "bond_order": 0.89, "charge": -0.18}]}], "barrier": {"at_25_C_kJ_per_mol": {"ωB97M-V": 98.2, "PBE0-D3(BJ)": 81.3, "r²SCAN-D4": 62.7, "LC-ωPBE-D3(BJ)": 114.3, "ωB97M-V in C-PCM": 106.0}, "range_over_the_methods_kJ_per_mol": 51.6, "that_range_as_percent_of_ωB97M-V's_barrier": 53, "by_ωB97M-V_it_runs": "from the separate reactants to saddle 3", "its_parts_by_ωB97M-V_kJ_per_mol": {"energy_in_a_vacuum": 59.8, "the_continuum": -13.8, "zero_point_energy": 1.0, "thermal_enthalpy": -0.1, "minus_T_times_entropy": 51.2}, "the_same_rise_by_the_structures'_B3LYP-D4_kJ_per_mol": 81.3}, "rates": [{"celsius": 25, "barrier_by_ωB97M-V_kJ_per_mol": 98.2, "log10_of_the_rate_per_second_with_1_mol_per_L_of_etchant": {"ωB97M-V": -4.4, "PBE0-D3(BJ)": -1.5, "r²SCAN-D4": 1.8, "LC-ωPBE-D3(BJ)": -7.2, "ωB97M-V in C-PCM": -5.8}, "log10_of_the_dilute_rate_constant_from_the_separate_reactants_by_ωB97M-V_L_per_mol_s": -4.4}, {"celsius": 80, "barrier_by_ωB97M-V_kJ_per_mol": 108.1, "log10_of_the_rate_per_second_with_1_mol_per_L_of_etchant": {"ωB97M-V": -3.1, "PBE0-D3(BJ)": -0.6, "r²SCAN-D4": 2.0, "LC-ωPBE-D3(BJ)": -5.5, "ωB97M-V in C-PCM": -4.3}}], "another_path": {"mechanism": "oxidation in one step", "points": ["the reactants' complex", {"point": "saddle 4", "what": "Between the two ends of its descents, Si2–O5 forms, H4–O5 forms, Si2–H4 breaks, O5–O6 breaks, H18 moves from O5 to O11 and H24 moves from O11 to O10.", "unstable_mode_per_cm": "838i", "that_mode_mostly_changes": ["H4–O5", "Si2–H4"], "free_energy_at_25_C_kJ_per_mol": {"ωB97M-V": 134.2, "PBE0-D3(BJ)": 103.0, "r²SCAN-D4": 66.3, "LC-ωPBE-D3(BJ)": 155.4, "ωB97M-V in C-PCM": 135.8}, "energy_without_thermal_terms_by_ωB97M-V_kJ_per_mol": 88.8, "centre": "Si2", "centre's_charge": 0.93, "centre's_neighbours": [{"atoms": "Si2–H4", "group": "H, which leaves", "length_ang": 1.586, "bond_order": 0.6, "charge": -0.06}, {"atoms": "Si2–O1", "group": "OH", "length_ang": 1.639, "bond_order": 0.81, "charge": -0.92, "hydrogen_bonds_accepted": 0, "angle_from_the_leaving_atom": 109}, {"atoms": "Si2–Si3", "group": "SiH₃", "length_ang": 2.352, "bond_order": 0.95, "charge": 0.36, "angle_from_the_leaving_atom": 102}, {"atoms": "Si2–O5", "group": "OH(O)", "length_ang": 2.823, "bond_order": 0.1, "charge": -0.43, "hydrogen_bonds_accepted": 0, "angle_from_the_leaving_atom": 19}, {"atoms": "Si2–H14", "group": "H", "length_ang": 1.483, "bond_order": 0.92, "charge": -0.14, "angle_from_the_leaving_atom": 107}], "other_changing_bonds": [{"atoms": "H4–O5", "length_ang": 1.416, "bond_order": 0.28}, {"atoms": "O5–O6", "length_ang": 1.759, "bond_order": 0.59}, {"atoms": "O5–H18", "length_ang": 1.02, "bond_order": 0.67}]}, "the products' complex"], "barrier_at_25_C_kJ_per_mol": {"ωB97M-V": 134.2, "PBE0-D3(BJ)": 103.0, "r²SCAN-D4": 66.3, "LC-ωPBE-D3(BJ)": 155.4, "ωB97M-V in C-PCM": 135.8}}, "net_reaction": {"about": "That bond's reaction with the neutral reagent, between separate molecules in the continuum with no explicit water, each at 1 mol/L but for water, which is pure. The path's own products may differ from these, as by taking up water. Against eight measured equilibria, ωB97M-V's net reactions are 28 kJ/mol (109%) too favourable for the four in which HF replaces a borate's OH, and 6 (47%) off on average for the rest.", "smiles": "CC(=O)OO + O[SiH2][SiH3] >> CC(=O)O + O[SiH](O)[SiH3]", "free_energy_at_25_C_kJ_per_mol": {"ωB97M-V": -439.3, "PBE0-D3(BJ)": -429.8, "r²SCAN-D4": -425.7, "LC-ωPBE-D3(BJ)": -440.6, "CCSD(T)": -448.0, "ωB97M-V in C-PCM": -434.9}, "energy_without_thermal_terms_by_ωB97M-V_kJ_per_mol": -448.3}, "other_saddles_or_held_points": {"about": "These are the structures' own B3LYP-D4 energies, with no thermal terms, above the reactants' complex. None is on the paths above.", "list": [{"between": ["the products' complex", "intermediate 1"], "is_a_saddle": true, "energy_kJ_per_mol": 77.3, "changing_bonds_ang": ["Si–H 1.58", "H–O 1.75", "O–O 1.68"]}]}, "starts_in_the_search": 7412, "series": ["Si(SiH₃)–H, with H or OH on the centre, in which what changes is the number of OH groups on the centre", "SiH(SiH₃)(OH)–H with each etchant"], "structures_ang": {"the separate cluster": ["O 1.200 1.192 0.939", "Si -0.329 0.684 0.506", "Si -0.036 -1.177 -0.893", "H 1.281 1.957 1.530", "H -1.120 0.325 1.715", "H -1.060 1.772 -0.199", "H 0.677 -2.265 -0.173", "H -1.366 -1.682 -1.326", "H 0.752 -0.807 -2.098"], "the reactants' complex": ["O 1.647 -0.732 0.217", "Si 1.885 -1.218 1.785", "Si -0.110 -1.900 2.832", "H 2.486 -0.059 2.492", "O -2.148 0.974 -2.335", "O -1.731 1.712 -1.183", "C -1.709 0.973 -0.046", "C -1.254 1.813 1.107", "O -2.000 -0.203 -0.006", "O 0.272 0.323 -3.138", "O 1.728 1.572 -1.234", "O -0.118 -1.855 -1.431", "H 1.006 -1.229 -0.370", "H 2.863 -2.341 1.838", "H -1.007 -0.751 3.118", "H -0.842 -2.872 1.977", "H 0.222 -2.568 4.121", "H 1.740 0.807 -0.609", "H -1.888 1.596 1.977", "H -1.271 2.884 0.870", "H -0.222 1.512 1.350", "H -1.256 0.728 -2.741", "H 0.574 0.496 -4.043", "H 0.863 0.846 -2.529", "H 1.152 2.229 -0.815", "H 0.044 -1.246 -2.184", "H -0.925 -1.492 -1.020"], "saddle 1": ["O 1.600 -3.771 0.212", "Si 0.789 -2.260 -0.130", "Si 2.630 -0.792 -0.099", "H -0.052 -2.343 1.094", "O -0.380 -0.567 -0.242", "O -0.364 0.057 -1.533", "C -0.134 1.372 -1.495", "C -0.091 1.960 -2.873", "O 0.029 2.008 -0.464", "O -2.754 -0.497 0.712", "O -2.188 0.590 2.800", "O 0.145 1.494 2.225", "H 2.258 -4.044 -0.445", "H 0.215 -2.597 -1.463", "H 3.935 -1.493 -0.289", "H 2.572 0.284 -1.127", "H 2.709 -0.107 1.226", "H -3.315 0.066 0.152", "H 0.940 2.297 -3.066", "H -0.389 1.236 -3.641", "H -0.748 2.842 -2.903", "H -2.520 0.095 1.808", "H -1.836 -0.545 0.256", "H -2.770 1.343 2.997", "H -1.249 0.969 2.622", "H 0.834 0.841 2.427", "H 0.135 1.562 1.239"], "intermediate 1": ["O 0.936 -1.864 -0.464", "Si 1.570 -0.490 -1.306", "Si 0.317 0.704 -2.916", "H 2.148 -1.392 -2.421", "O 0.679 0.573 0.012", "O 1.389 0.580 1.280", "C 0.661 0.279 2.352", "C 1.457 0.439 3.612", "O -0.515 -0.064 2.322", "O -1.385 -1.735 0.513", "O -1.783 1.842 0.011", "O -2.954 -0.385 -0.968", "H 1.169 -2.705 -0.885", "H 2.875 0.061 -0.842", "H 1.249 0.989 -4.047", "H -0.338 1.993 -2.559", "H -0.749 -0.186 -3.467", "H -2.779 -0.478 -1.918", "H 2.516 0.639 3.410", "H 1.026 1.279 4.181", "H 1.346 -0.473 4.216", "H -0.464 -1.856 0.050", "H -2.024 -1.253 -0.144", "H -1.699 2.594 -0.595", "H -0.876 1.455 0.064", "H -2.605 0.512 -0.715", "H -1.168 -1.058 1.225"], "saddle 2": ["O 1.192 -0.216 -2.767", "Si 0.954 -1.034 -1.154", "Si 1.654 0.885 0.032", "H 1.951 -2.118 -1.398", "O 0.622 -2.014 0.450", "O -0.474 -1.314 1.086", "C -0.376 -1.159 2.410", "C 0.713 -1.864 3.147", "O -1.227 -0.437 2.920", "O -2.370 0.999 -1.386", "O -2.019 1.620 1.112", "O -0.620 1.606 -2.954", "H 2.094 0.077 -2.969", "H -0.477 -1.214 -1.514", "H 1.728 0.746 1.513", "H 0.782 2.063 -0.246", "H 3.020 1.282 -0.427", "H -1.300 2.261 1.228", "H 0.686 -2.940 2.921", "H 0.592 -1.691 4.223", "H 1.688 -1.485 2.809", "H -1.522 1.295 -2.123", "H -2.170 1.239 -0.414", "H -1.796 0.874 1.714", "H -2.454 0.030 -1.416", "H -0.999 1.608 -3.848", "H 0.128 0.902 -2.948"], "intermediate 2": ["O 1.237 -0.080 -2.676", "Si 0.920 -0.839 -0.612", "Si -0.891 -1.931 -1.631", "H 2.288 -1.361 -0.816", "O 0.558 -1.539 0.984", "O 1.541 -1.100 1.952", "C 1.041 -0.235 2.856", "C 2.081 0.137 3.868", "O -0.106 0.168 2.841", "O -2.246 1.872 -1.053", "O -2.254 0.127 1.058", "O -0.375 1.993 -3.020", "H 2.150 0.208 -2.833", "H 0.859 0.595 -0.261", "H -0.377 -2.961 -2.572", "H -1.705 -0.958 -2.403", "H -1.774 -2.605 -0.643", "H -1.444 0.014 1.600", "H 2.114 1.234 3.946", "H 3.071 -0.257 3.609", "H 1.767 -0.267 4.844", "H -1.054 1.939 -2.298", "H -2.394 2.731 -0.631", "H -2.589 -0.769 0.908", "H -2.198 1.223 -0.308", "H -0.880 1.943 -3.846", "H 0.658 0.720 -2.862"], "saddle 3": ["O -0.233 -1.406 0.444", "Si 1.302 -1.759 -0.496", "Si 2.782 -0.933 1.137", "H 2.412 -1.770 -1.634", "O 0.884 -0.895 -1.919", "O -0.596 -0.143 -1.987", "C -0.554 1.071 -1.491", "C -1.918 1.710 -1.416", "O 0.470 1.620 -1.088", "O -2.552 -1.859 -0.637", "O 0.245 2.893 1.323", "O -0.562 0.446 2.163", "H -1.141 -1.623 0.047", "H 1.054 -3.224 -0.473", "H 3.112 0.490 0.846", "H 2.281 -1.007 2.537", "H 4.049 -1.711 1.059", "H 1.125 3.148 1.641", "H -2.630 1.246 -2.109", "H -1.829 2.787 -1.613", "H -2.285 1.571 -0.386", "H -0.112 0.212 2.989", "H -2.720 -2.786 -0.871", "H -2.399 -1.406 -1.485", "H 0.383 2.596 0.394", "H -0.231 1.352 1.923", "H -0.336 -0.624 1.105"], "the products' complex": ["O 0.817 -0.825 -1.959", "Si 1.418 0.645 -1.524", "Si 3.635 0.445 -0.756", "H 0.736 1.221 0.617", "O 0.500 1.378 -0.346", "O -2.103 1.645 -0.523", "C -2.858 0.598 -0.242", "C -4.324 0.842 -0.450", "O -2.398 -0.473 0.149", "O 1.169 -2.753 -0.119", "O -0.374 -1.440 1.729", "O 1.005 0.858 2.195", "H 0.952 -1.578 -1.319", "H 1.273 1.495 -2.727", "H 3.692 -0.478 0.410", "H 4.183 1.763 -0.334", "H 4.509 -0.105 -1.828", "H 2.090 -2.754 0.182", "H -4.904 -0.052 -0.195", "H -4.644 1.691 0.174", "H -4.502 1.122 -1.500", "H 0.654 -2.352 0.624", "H -0.827 -1.945 2.421", "H -1.115 1.463 -0.417", "H -1.088 -1.064 1.161", "H 1.938 0.682 2.390", "H 0.565 -0.028 2.185"], "saddle 4": ["O 1.532 1.739 1.347", "Si 1.678 0.371 2.238", "Si 3.408 -1.069 1.554", "H 0.394 -0.532 2.016", "O -0.525 -0.884 0.998", "O -1.738 -1.446 -0.146", "C -1.267 -1.515 -1.358", "C -2.232 -2.167 -2.326", "O -0.154 -1.121 -1.722", "O -1.305 2.824 -0.766", "O -1.894 1.315 1.422", "O 0.954 1.316 -1.217", "H 1.385 1.624 0.367", "H 1.685 0.763 3.668", "H 3.361 -2.313 2.365", "H 3.209 -1.403 0.121", "H 4.730 -0.413 1.728", "H -1.075 -0.044 1.175", "H -2.294 -1.547 -3.233", "H -3.229 -2.309 -1.892", "H -1.814 -3.147 -2.605", "H -0.493 2.343 -1.052", "H -1.934 2.717 -1.495", "H -1.758 1.888 0.622", "H -2.847 1.145 1.459", "H 0.608 0.399 -1.357", "H 1.615 1.466 -1.910"]}, "run_times": ["search by a learned potential (OrbMol-v2) plus a model of solvation (27 atoms): 754 s on 32 vCPUs (AMD EPYC).", "convergence of saddles, with the descents to their ends, by B3LYP-D4 in C-PCM water, in PySCF, 5 runs (27 atoms): 576 to 1,009 s each on 8 vCPUs (AMD EPYC).", "relaxation of the lowest candidates by B3LYP-D4 in C-PCM water, in PySCF, 4 runs (27 atoms): 300 to 554 s each on 8 vCPUs (AMD EPYC, Intel Xeon).", "vibrations by B3LYP-D4 in C-PCM water, in PySCF, 9 runs (18 to 27 atoms): 214 to 970 s each on 16 vCPUs (AMD EPYC, Intel Xeon).", "def2-TZVPD single points in PySCF, in four functionals in SMD water, and in ωB97M-V also in C-PCM and a vacuum, 15 runs (8 to 27 atoms): 44 to 1,478 s each on 4 vCPUs (AMD EPYC, Intel Xeon).", "search by a learned potential (OrbMol-v2) plus a model of solvation, 4 runs (8 to 10 atoms): 22 to 279 s each on 4 vCPUs (AMD EPYC).", "relaxation of the lowest candidates by B3LYP-D4 in C-PCM water, in PySCF, 5 runs (8 to 18 atoms): 30 to 246 s each on 4 vCPUs (AMD EPYC).", "vibrations by B3LYP-D4 in C-PCM water, in PySCF, 4 runs (8 to 10 atoms): 50 to 141 s each on 4 vCPUs (AMD EPYC).", "search by a learned potential (OrbMol-v2) plus a model of solvation (18 atoms): 634 s on 16 vCPUs (AMD EPYC)."]}